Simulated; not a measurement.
{"title": "The residual resistivity of RhAl (CsCl type) with Ti on sites of Al, 11.8 for each 100 of all its sites, which is 24% of its Al sites", "composition, at.%": {"Rh": 50.0, "Al": 38.2, "Ti": 11.8}, "the perfect crystal": "RhAl (CsCl type), Pm-3m (221)", "series": ["The residual resistivity of RhAl (CsCl type) with Ti on sites of Al", "The residual resistivity of RhAl (CsCl type) with defects, about 12 for each 100 of all the crystal's sites", "The residual resistivity of aluminides with Ti on sites of Al, about 12 for each 100 of all the crystal's sites"], "method": "The Kubo–Greenwood formula, summed by our own script on the levels and velocities of plane-wave PAW DFT in VASP 6.6.1, in r²SCAN, PBEsol and LDA, all on structures that PBEsol relaxed at 400 eV on 2×2×2 k-points. Each method has one self-consistent run on each cell, on 8 other inequivalent k-points, at 400 eV, with a Gaussian smearing of 0.1 eV and the PBE PAW datasets Al, Ti_pv and Rh. The runs have no spin, and no moments were tried. A periodic cell conducts perfectly by itself, so each one's conductivity, as a mean over directions, was summed with an added scattering rate η of 0.1 to 0.5 eV (a Lorentzian's half width), and fitted to 1/(ρ + aη) + cη. The result is the cells' mean ρ, and the extrapolation is our own. The atoms are at rest, so it leaves out phonons, as well as grain boundaries, surfaces, spin–orbit coupling and localisation beyond the cell.", "structures found by": "Three supercells of different shapes each had 106 Rh and 106 Al sites. In each, 25 random Al atoms were replaced by Ti. Each cell was shaken and relaxed on the learned potential PET-MAD, and PBEsol then relaxed its atoms and its cell. The disorder is frozen in, and wasn't annealed. We didn't calculate whether the crystal would hold so much, or would hold it in this form, so a real film may instead have other defects, clusters or a second phase.", "our tests": "We compared about 680 of our results with about 3 defects for each 100 sites, in PBEsol, with the dilute limit by another method and program, which they needn't match exactly. In hosts with ample carriers, about 530 defects with no spin gave a median of 0.99 times that limit, with four fifths between 0.78 and 1.22 times, and all between 0.3 and 2.5. Another 70 weak scatterers, whose limit is under 5 µΩ·cm, gave 0.8 to 2.3 times, and 34 that were run with spin 0.2 to 1.9. In semimetals and other hosts with few carriers, 46 gave 0.1 to 3.3 times. That leaves out the cases that we call unresolved and ten whose guests lay in another place, and no larger amount was compared. The functionals share these errors, so their spread is no bound on them.", "lab check": "This method narrowly passed its lab check on crystals. r²SCAN (or PBEsol, for three with moments) was off by a factor of 1.32 on average, where our limit for passing is 1.35, against the measured residual resistivities of 21 crystals with 2 to 26% of vacancies or solutes. It gave 0.6 to 1.3 times the measured value, but 3.5 times for one nitride whose perfect crystal is unstable. It put in the right order all ten pairs that differ only in amount, and whose measured values differ by over 20%. None had interstitials or exchanged atoms, and none was of NiAl, TiN, Ru, Mo, Rh or Ir.", "results": {"r²SCAN": {"the residual resistivity, in µΩ·cm": 92.2, "the same from each cell alone, µΩ·cm": [96.7, 95.8, 84.1], "the same from η of 0.2 to 0.6 eV, µΩ·cm": 102, "the same for the perfect crystal, which should give zero, µΩ·cm": 0.7, "states at the Fermi level, per eV and atom": 0.51, "the perfect crystal's states there": 0.23}, "PBEsol": {"the residual resistivity, in µΩ·cm": 94.9, "the same from each cell alone, µΩ·cm": [98.0, 99.4, 87.3], "the same from η of 0.2 to 0.6 eV, µΩ·cm": 105, "the same for the perfect crystal, which should give zero, µΩ·cm": 0.7, "states at the Fermi level, per eV and atom": 0.57, "the perfect crystal's states there": 0.25}, "LDA": {"the residual resistivity, in µΩ·cm": 96.7, "the same from each cell alone, µΩ·cm": [99.5, 102, 89.0], "the same from η of 0.2 to 0.6 eV, µΩ·cm": 107, "the same for the perfect crystal, which should give zero, µΩ·cm": 0.7, "states at the Fermi level, per eV and atom": 0.58, "the perfect crystal's states there": 0.25}}, "the methods' range, as % of their mean": 5, "the resistivity over the number of defects for each 100 of all the sites, µΩ·cm": {"r²SCAN": 7.8, "PBEsol": 8.0, "LDA": 8.2}, "the relaxed cells, in PBEsol": {"density, g/cm³": 8.3, "the perfect crystal's density, g/cm³": 8.22, "swelling over the perfect crystal with as many sites, % by volume (unsure by 0.5 points or more)": 2.9, "the largest principal strain of any cell against the perfect crystal, at equal volumes, % (unsure by up to 2 points)": 0.4, "rms move of the atoms from their sites, Å": 0.02, "shortest and typical distance from an atom of the first element to the nearest of the second, Å": {"Ti–Ti": [3.01, 3.07], "Ti–Al": [2.94, 2.97], "Ti–Rh": [2.55, 2.58], "Al–Al": [2.96, 2.98], "Al–Rh": [2.57, 2.58], "Rh–Rh": [2.94, 2.98]}}, "the first cell": {"vectors, Å": [[-0.002, -12.02, 5.992], [2.996, -6.013, -11.991], [14.974, 3.007, 2.997]], "atoms, Å": [["Al", 4.51, -10.53, -7.52], ["Al", 4.5, -16.51, -4.49], ["Al", 4.51, -13.52, -4.5], ["Al", 4.49, -10.51, -1.48], ["Al", 4.49, -10.51, 1.49], ["Al", 4.47, -10.49, 4.49], ["Al", 4.5, -7.52, -4.48], ["Al", 4.49, -7.54, -1.48], ["Al", 4.48, -7.52, 1.49], ["Al", 4.49, -7.52, 4.48], ["Al", 4.49, -4.51, -7.51], ["Al", 4.49, -4.52, 1.5], ["Al", 7.48, -10.53, -7.51], ["Al", 4.48, -13.51, 1.5], ["Al", 4.49, -1.5, 1.5], ["Al", 7.5, -16.52, -4.5], ["Al", 7.47, -13.53, -4.5], ["Al", 7.5, -13.52, -1.5], ["Al", 7.5, -10.53, -4.5], ["Al", 7.49, -10.5, -1.49], ["Al", 7.5, -10.49, 1.5], ["Al", 7.51, -7.52, -7.52], ["Al", 7.5, -7.52, -1.48], ["Al", 7.49, -7.52, 1.51], ["Al", 7.47, -7.52, 4.48], ["Al", 7.49, -4.51, -7.5], ["Al", 7.5, -4.52, -1.48], ["Al", 7.5, -4.52, 1.49], ["Al", 7.5, -1.49, -1.49], ["Al", 10.49, -7.52, -7.52], ["Al", 10.49, -16.52, -4.5], ["Al", 10.48, -13.52, -1.5], ["Al", 10.47, -10.52, -4.51], ["Al", 10.49, -10.51, 1.5], ["Al", 10.5, -10.5, 4.48], ["Al", 10.49, -7.51, -4.51], ["Al", 10.49, -7.51, -1.48], ["Al", 10.49, -7.51, 1.49], ["Al", 10.48, -7.51, 4.47], ["Al", 13.49, -13.53, -4.5], ["Al", 10.49, -4.51, -7.51], ["Al", 10.5, -4.52, -4.5], ["Al", 10.49, -4.53, -1.5], ["Al", 10.48, -4.52, 1.49], ["Al", 10.48, -4.52, 4.49], ["Al", 10.49, -1.5, -1.49], ["Al", 10.49, -1.5, 1.49], ["Al", 13.46, -7.51, -7.5], ["Al", 10.48, 1.52, 1.49], ["Al", 13.46, -13.53, -1.49], ["Al", 13.48, -10.49, -1.5], ["Al", 13.47, -10.5, 1.5], ["Al", 13.48, -10.49, 4.5], ["Al", 13.46, -7.5, -4.52], ["Al", 13.46, -7.51, -1.49], ["Al", 13.46, -7.51, 1.52], ["Al", 13.47, -7.51, 4.49], ["Al", 13.48, -7.5, 7.49], ["Al", 13.47, -4.51, -7.5], ["Al", 13.45, -4.51, -4.5], ["Al", 13.46, -4.52, -1.48], ["Al", 13.46, -4.53, 1.51], ["Al", 13.47, -4.52, 4.48], ["Al", 13.47, -1.51, -4.48], ["Al", 13.46, -1.5, -1.5], ["Al", 16.47, -4.5, -7.5], ["Al", 16.46, -13.52, -1.52], ["Al", 16.45, -10.51, 1.51], ["Al", 1.49, -13.5, 1.49], ["Al", 16.46, -7.52, -1.49], ["Al", 1.49, -10.52, -1.49], ["Al", 1.5, -10.51, 1.48], ["Al", 1.5, -10.51, 4.49], ["Al", 16.45, -4.5, -4.52], ["Al", 1.49, -7.54, -1.49], ["Al", 1.5, -7.53, 1.5], ["Al", 4.51, -13.53, -7.5], ["Al", 1.49, -4.51, -1.48], ["Al", 1.5, -4.52, 1.49], ["Al", 1.5, -1.47, -1.5], ["Al", 4.51, -7.5, -10.5], ["Ti", 4.5, -13.51, -1.5], ["Ti", 4.51, -10.52, -4.49], ["Ti", 4.51, -7.51, -7.52], ["Ti", 4.49, -4.52, -4.52], ["Ti", 4.48, -4.55, -1.45], ["Ti", 4.48, -1.46, -1.49], ["Ti", 7.49, -10.49, 4.5], ["Ti", 7.5, -7.55, -4.5], ["Ti", 10.47, -13.54, -4.49], ["Ti", 7.54, -4.52, -4.48], ["Ti", 7.49, -4.52, 4.47], ["Ti", 7.46, -13.49, 1.51], ["Ti", 7.5, -1.49, 1.5], ["Ti", 10.5, -10.51, -1.5], ["Ti", 10.54, -1.5, -4.5], ["Ti", 13.44, -10.52, -4.51], ["Ti", 16.51, -10.57, -4.54], ["Ti", 13.46, -1.53, 1.46], ["Ti", 13.47, -1.5, 4.48], ["Ti", 13.47, 1.56, 1.5], ["Ti", 16.46, -10.51, -1.47], ["Ti", 16.46, -7.48, -4.48], ["Ti", 16.46, -4.56, -1.49], ["Ti", 16.44, -1.51, -4.54], ["Ti", 1.45, -4.48, -4.46], ["Rh", 0.0, -6.01, 3.0], ["Rh", 3.01, -18.01, -5.99], ["Rh", 3.0, -15.03, -5.99], ["Rh", 3.0, -15.03, -3.01], ["Rh", 2.99, -12.03, -6.01], ["Rh", 2.99, -12.01, -2.99], ["Rh", 2.98, -12.01, 0.0], ["Rh", 2.98, -12.0, 2.99], ["Rh", 2.99, -9.02, -9.02], ["Rh", 3.01, -9.02, -6.01], ["Rh", 2.99, -9.03, -2.97], ["Rh", 2.99, -9.02, 0.01], ["Rh", 2.99, -9.01, 2.99], ["Rh", 3.0, -6.01, -9.02], ["Rh", 2.96, -6.01, -5.98], ["Rh", 2.99, -6.02, -2.99], ["Rh", 2.98, -6.04, 0.01], ["Rh", 3.0, -6.03, 2.98], ["Rh", 2.97, -3.02, -5.99], ["Rh", 2.99, -3.0, -2.99], ["Rh", 3.0, -3.0, 0.0], ["Rh", 2.99, 0.03, 0.01], ["Rh", 5.99, -15.02, -6.0], ["Rh", 6.01, -15.03, -3.0], ["Rh", 6.0, -12.03, -6.01], ["Rh", 6.01, -12.01, -2.99], ["Rh", 5.99, -12.0, 0.0], ["Rh", 5.98, -11.99, 2.99], ["Rh", 6.0, -9.03, -9.01], ["Rh", 6.0, -9.03, -6.02], ["Rh", 6.0, -9.02, -2.98], ["Rh", 5.99, -9.01, 0.01], ["Rh", 5.98, -9.0, 2.99], ["Rh", 5.97, -9.01, 5.99], ["Rh", 6.01, -6.0, -9.0], ["Rh", 6.02, -6.01, -6.0], ["Rh", 6.0, -6.02, -2.99], ["Rh", 6.0, -6.03, 0.01], ["Rh", 5.98, -6.03, 2.98], ["Rh", 6.0, -3.01, -5.99], ["Rh", 5.99, -3.02, -2.98], ["Rh", 5.98, -3.01, -0.01], ["Rh", 5.99, -3.02, 2.98], ["Rh", 5.98, 0.03, 0.01], ["Rh", 8.98, -15.03, -3.0], ["Rh", 8.97, -12.03, -6.01], ["Rh", 8.98, -12.02, -2.99], ["Rh", 8.99, -12.02, 0.01], ["Rh", 9.01, -12.02, 2.99], ["Rh", 8.98, -9.02, -6.01], ["Rh", 8.99, -9.01, -2.99], ["Rh", 8.99, -9.0, 0.01], ["Rh", 9.0, -9.0, 2.99], ["Rh", 9.0, -9.0, 5.98], ["Rh", 8.99, -6.0, -9.0], ["Rh", 8.99, -6.02, -6.01], ["Rh", 8.99, -6.02, -2.99], ["Rh", 8.99, -6.02, 0.01], ["Rh", 8.99, -6.02, 2.98], ["Rh", 8.99, -3.0, -5.99], ["Rh", 8.99, -3.0, -2.99], ["Rh", 9.0, -3.01, 0.0], ["Rh", 9.0, -3.01, 2.98], ["Rh", 9.01, 0.01, -0.01], ["Rh", 11.99, -15.03, -2.99], ["Rh", 11.98, -12.04, -6.01], ["Rh", 11.99, -12.04, -2.99], ["Rh", 12.0, -12.02, 0.0], ["Rh", 11.99, -12.01, 3.0], ["Rh", 11.97, -9.01, -6.01], ["Rh", 11.97, -8.99, -3.0], ["Rh", 11.99, -9.0, 0.01], ["Rh", 11.98, -9.01, 2.99], ["Rh", 11.97, -8.99, 5.98], ["Rh", 11.99, -6.0, -9.0], ["Rh", 11.97, -6.01, -6.01], ["Rh", 11.97, -6.01, -2.99], ["Rh", 11.98, -6.02, 0.01], ["Rh", 11.97, -6.02, 2.99], ["Rh", 11.97, -6.01, 5.98], ["Rh", 11.99, -3.02, -6.0], ["Rh", 11.99, -3.02, -2.99], ["Rh", 11.97, -3.02, -0.01], ["Rh", 11.97, -3.01, 2.99], ["Rh", 11.99, 0.01, 0.0], ["Rh", 11.98, 0.01, 2.98], ["Rh", 14.96, -15.02, -2.99], ["Rh", 14.97, -12.01, -3.0], ["Rh", 14.95, -12.02, 0.0], ["Rh", 14.96, -12.01, 3.0], ["Rh", 14.97, -9.02, -5.99], ["Rh", 14.98, -9.02, -3.02], ["Rh", 14.96, -9.0, 0.02], ["Rh", 14.96, -9.0, 3.0], ["Rh", 14.98, -8.99, 5.99], ["Rh", 14.96, -6.01, -6.01], ["Rh", 14.94, -6.01, -2.99], ["Rh", 14.95, -6.03, 0.02], ["Rh", 14.97, -6.02, 3.0], ["Rh", 14.99, -6.03, 5.98], ["Rh", 14.95, -3.01, -6.01], ["Rh", 14.96, -3.01, -2.99], ["Rh", 14.97, -3.04, 0.0], ["Rh", 14.97, -3.02, 2.99], ["Rh", 14.96, 0.03, 0.02], ["Rh", 14.97, 0.01, 2.99]]}, "run_times": ["relaxations with the learned potential PET-MAD, and not DFT, 4 runs (212 atoms): 24 to 36 s each on 4 vCPUs (AMD EPYC).", "PBEsol relaxation, in VASP, 4 runs (212 atoms): 643 to 2,179 s each on 32 vCPUs (AMD EPYC).", "r²SCAN single point with optical matrix elements, in VASP, 6 runs (212 atoms): 1,139 to 4,639 s each on 32 vCPUs (AMD EPYC, Intel Xeon).", "PBEsol single point with optical matrix elements, in VASP, 6 runs (212 atoms): 793 to 2,494 s each on 32 vCPUs (AMD EPYC, Intel Xeon).", "LDA single point with optical matrix elements, in VASP, 6 runs (212 atoms): 850 to 3,338 s each on 32 vCPUs (AMD EPYC, Intel Xeon)."]}